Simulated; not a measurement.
{"formula": "Cu2CdSiTe2S2", "space_group": "Fmm2", "property": "dielectric response", "method": {"name": "r²SCAN perturbation theory, at 0 K", "program": "dft", "known_error": "In our tests against measurements, in r²SCAN, electronic permittivities over 5, in transition metals' compounds, were typically 16% too high (12 crystals), and static ones under 20 in those compounds were 13% off (10, mostly measured at room temperature)."}, "notes": ["In our tests on crystals that have gaps under 1.5 eV and no Pb or Bi, the electronic permittivity was up to 40% off.", "Our six compounds of Cu had electronic permittivities 15 to 38% too high.", "The indices and the reflectance, at normal incidence, hold well below the gap and above the vibrations, and the polarisability is by Clausius and Mossotti's relation. A single permittivity is a mean over directions, and the single index and the reflectance follow from the mean electronic permittivity. The principal indices are listed lowest first, and the birefringence is their spread.", "Tensors have x along a and y in the plane of a and b, and a Born tensor is that of the atom at its site's listed position, with a row for each direction of the field.", "The listed frequencies are harmonic, at Γ and transverse, with each degenerate set given once. Stability away from Γ wasn't calculated.", "The static permittivity is for a cell that keeps its shape, so it leaves out any part from a piezoelectric strain.", "The values leave out spin–orbit coupling.", "The remaining notes are on the crystal's structure and ground state.", "r²SCAN puts Cu's and Ag's filled d levels too high, so such a compound's gap is typically 0.6 to 1.1 eV too narrow, and can close."], "caution": "Some of these results are doubtful; see the notes after them.", "structure": {"cell": {"a": 8.194, "b": 8.265, "c": 11.006}, "sites": [["Cu", "8b", 0.25, 0.25, 0], ["Cd", "4a", 0, 0, 0.2079], ["Si", "4a", 0, 0, 0.7114], ["Te", "8c", 0, 0.231, 0.859], ["S", "8d", 0.2143, 0, 0.5947]], "relaxed_in": "r²SCAN", "starting_structure": "a calculated one from the Open Quantum Materials Database"}, "values": {"static_permittivity": 11.8, "electronic_permittivity": 8.75, "ionic_permittivity": 3.08, "refractive_index": 2.96, "principal_refractive_indices": [2.85, 2.976, 3.044], "birefringence": 0.195, "reflectance_below_the_gap": 0.245, "electronic_polarisability_Å3_per_formula_unit": 32.1, "static_permittivity_tensor": [[12.3, 0, 0], [0, 12.3, 0], [0, 0, 10.9]], "electronic_permittivity_tensor": [[8.12, 0, 0], [0, 9.27, 0], [0, 0, 8.85]], "born_charges_e": [{"site": "Cu", "mean": 0.83, "tensor": [[0.79, 0.19, 0], [-0.11, 0.88, 0], [0, 0, 0.82]]}, {"site": "Cd", "mean": 2.41, "tensor": [[2.71, 0, 0], [0, 2.6, 0], [0, 0, 1.92]]}, {"site": "Si", "mean": 2.7, "tensor": [[2.8, 0, 0], [0, 2.36, 0], [0, 0, 2.95]]}, {"site": "Te", "mean": -1.28, "tensor": [[-0.6, 0, 0], [0, -1.83, 0.04], [0, -0.16, -1.4]]}, {"site": "S", "mean": -2.11, "tensor": [[-2.95, 0, 0.42], [0, -1.53, 0], [0.45, 0, -1.85]]}], "infrared_active_frequencies_cm-1": [45, 45, 72, 94, 100, 135, 142, 154, 161, 164, 177, 231, 234, 242, 286, 357, 432, 437], "permittivity_that_each_adds": [0.28, 0.32, 0.09, 0.01, 0.07, 0.18, 0.24, 0.48, 0.06, 0.14, 0.07, 0.15, 0.07, 0.16, 0.03, 0.19, 0.23, 0.3], "other_optical_frequencies_cm-1": [67, 157, 264], "highest_polar_longitudinal_frequency_cm-1": 462}, "ground_state": {"method": "r²SCAN", "program": "dft", "energy_above_hull_meV_per_atom": 77, "magnetic_order": "none"}, "notes_on_the_results": {"notes": ["The k-mesh may be coarse for the vibrations. It wasn't refined further, since a small error in their forces would change the static permittivity by under 4%.", "The least direct gap is only 0.69 eV in r²SCAN, whose gaps are usually too narrow, so the electronic permittivity and the figures that grow with it may be too large. In our tests r²SCAN's ε∞ was 7% above measurement in GaAs, but 29% in Cu₂O, whose band edge has d states.", "Of the 3.08 that the ions add to the mean permittivity, 0.48 comes from the vibration at 154 cm⁻¹ (kinetic energy 51% Cu, 19% S, 12% Te and 10% Cd), 0.32 from that at 45 cm⁻¹ (60% Cd, 16% Te and 14% Cu) and 0.30 from that at 437 cm⁻¹ (59% Si and 41% S). The lowest vibration that adds 0.1 or more is at 45 cm⁻¹ (41% Cu, 25% Te and 25% Cd), and adds 0.28. The polar vibrations' mean frequency, weighted by what each adds and taken over inverse squares, is 89 cm⁻¹.", "The lowest optical vibration's kinetic energy is 41% Cu, 25% Te and 25% Cd, and the highest one's 59% Si and 41% S."]}, "run_times": {"this_property": ["r²SCAN DFPT Γ-point phonons, permittivity and Born charges with their ground state (8 atoms, 200 k-points, further k-points of its own for the field's response): 84 s on 16 vCPUs (AMD EPYC)."]}}